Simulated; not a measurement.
{"material": "amorphous SiO₂/largely crystalline HfO₂ with an oxide layer of 75% Mg and 25% Ba", "family": "dipole layers between amorphous silica and largely crystalline hafnia", "design": {"dopant": "Mg", "codopant": "Ba", "share": 25}, "added_cations_1e14_per_cm2": {"Ba": 1.81, "Mg": 5.44}, "method": "Learned potentials made this structure. NEP89 quenched the two films, and PET-MAD relaxed them, and then, with every mass set to 25 u, melted the middle of the stack at 5000 K, held it at 3200 K for 4.5 ps, cooled it to 1400 K in 9 ps and then to 100 K, and relaxed it. r²SCAN at 500 eV (PAW, Γ point, dipole correction) then relaxed it for up to 12 steps, towards 0.12 eV/Å. Atoms tagged 0 stayed where the potentials put them, and those tagged 2 moved as one body. The undoped stacks' and crystalline oxides' values were calculated beforehand in the DFT code, with the same PAW files. A threshold shift is the vacuum step of a blank, which is the same stack with a layer of HfO₂, less this stack's.", "check_against_measurements": "This method missed its check: for six elements, differences between mean shifts were 0.32 V off, where 0.25 was allowed and predicting no change gives 0.44. That supports a large change's direction, and not its size. The other quantities are unchecked. No measured shift was compared for Ba.", "limits": "There is no silicon channel, gate metal or fixed charge, and the layer was put at the interface by hand. The potentials have no explicit long-range electrostatics. PET-MAD's energies favour large dipoles more than r²SCAN's do, so it probably exaggerates differences between layers. The slab's free faces can set its gap. The melt's height is fixed by an assumed volume for each oxide, which the added thickness mostly repeats.", "note": "This is one small glass. Its step scatters from glass to glass by 0.6 to 1.2 V, depending on the layer, so only the mean of many is a prediction. A state's shares are as the DFT code divides it among the atoms, and another division would give other shares.", "zero_of_the_shifts": "The blank only adds HfO₂ to HfO₂, which should shift nothing, yet its vacuum step lies 0.26 ± 0.05 V from that of the stack with no layer, for an unknown cause. So the zero of these shifts is unsure by about that much, and those from the blank were mostly more negative than the measured ones.", "threshold_shift_of_all_cells_V": {"mean": -0.705, "standard_error": 0.079, "cells": 128, "mean_from_the_stack_with_no_layer": -0.441}, "r2SCAN": {"vacuum_step_hafnia_less_silica_eV": -1.805, "slab_gap_eV": 3.544, "highest_filled_state_shares": {"O": 0.95, "Si": 0.03, "Hf": 0.0, "Ba": 0.0, "Mg": 0.02}, "lowest_empty_state_shares": {"O": 0.38, "Si": 0.0, "Hf": 0.62, "Ba": 0.0, "Mg": 0.0}, "threshold_shift_V": -0.017, "largest_force_left_eV_per_angstrom": 0.118, "dopants": {"Ba": {"effective_coordination_number": 5.8, "oxygen_bond_angstrom": 2.827, "share_of_its_oxygens_on_Si": 0.5, "share_of_its_oxygens_on_Hf": 0.57}, "Mg": {"effective_coordination_number": 3.8, "oxygen_bond_angstrom": 1.981, "share_of_its_oxygens_on_Si": 0.53, "share_of_its_oxygens_on_Hf": 0.53}}, "Si_O_Si_bridges": 42, "oxygens_on_one_Si": 12, "O_O_bonds": 0}, "structure_from_the_learned_potentials": {"cell_angstrom": [10.5, 10.5, 28.0], "elements": "O O Si O O O O O O Si Si Si Si O O Si O Si O O O Si Si O O Si O O Si O O O O Si O Si Si O O Si O O O O O O O O Si O O O Si O O O O Si Si Si Si O Si Si O O O O O Si O O Hf O O Hf O Hf Hf O O O Hf Hf O O Hf O Hf O Hf O O O Hf O Hf O O O O O Hf O O O O O O O O O O O O O O O O Hf O O Hf Hf O O O Hf O O Hf Hf O O O Hf O O Hf Hf O Hf Hf Hf O Ba Mg Mg O Mg O Mg O O Ba Mg O O O Mg", "tags": "1100100101001000111011101110101010011110011010010110010101100001001110102121212121212111222222121111122122221112111121111112112222112222122121221111111111111111", "positions_angstrom": [[0.099, 2.819, 12.642], [4.378, 8.573, 9.706], [0.344, 5.976, 6.01], [9.718, 9.804, 5.198], [3.158, 4.3, 9.322], [4.152, 6.838, 7.697], [7.251, 0.693, 5.083], [9.2, 4.763, 11.531], [0.529, 8.757, 7.317], [6.954, 0.129, 11.177], [0.458, 9.596, 8.689], [3.5, 6.407, 6.27], [5.461, 5.676, 12.075], [6.832, 5.11, 6.56], [0.654, 3.058, 7.741], [5.507, 4.121, 6.428], [6.904, 10.328, 9.563], [9.152, 8.558, 10.914], [8.078, 5.43, 9.016], [6.113, 8.684, 7.702], [2.974, 1.967, 8.273], [4.096, 2.978, 8.954], [8.147, 5.596, 10.612], [4.323, 5.068, 5.813], [0.02, 8.337, 11.805], [1.336, 9.34, 11.68], [5.904, 5.334, 13.56], [5.189, 3.599, 7.936], [1.401, 1.983, 8.644], [5.562, 2.706, 5.556], [6.661, 5.162, 11.127], [8.28, 10.356, 7.286], [7.459, 1.58, 11.547], [6.818, 10.139, 7.969], [4.544, 0.043, 5.166], [1.394, 2.889, 11.639], [4.569, 2.428, 14.814], [5.537, 10.258, 11.917], [9.58, 9.082, 9.438], [5.759, 1.071, 5.72], [3.595, 9.379, 7.317], [5.005, 7.254, 11.926], [4.737, 2.31, 10.213], [9.48, 6.137, 6.94], [1.619, 4.496, 11.452], [8.721, 3.647, 7.29], [3.735, 7.748, 5.308], [1.485, 9.525, 10.026], [0.486, 8.895, 5.683], [1.117, 2.239, 10.207], [8.371, 7.158, 10.882], [1.92, 6.02, 6.488], [4.563, 8.34, 8.121], [8.259, 3.611, 13.751], [1.916, 9.595, 5.238], [2.803, 6.659, 10.5], [0.292, 7.362, 5.113], [3.776, 7.852, 10.999], [2.923, 5.064, 10.698], [8.717, 0.44, 5.814], [3.476, 9.358, 5.688], [0.119, 4.393, 5.531], [10.071, 3.192, 6.525], [9.605, 4.096, 12.991], [9.642, 1.796, 5.813], [0.574, 0.648, 8.313], [2.871, 8.756, 12.013], [2.546, 2.11, 12.427], [10.294, 4.969, 14.176], [8.234, 5.179, 7.427], [8.164, 9.564, 11.726], [5.866, 0.78, 7.316], [6.641, 5.847, 21.391], [8.339, 8.18, 17.132], [4.893, 6.96, 21.1], [6.646, 6.998, 17.478], [6.64, 4.474, 22.863], [5.021, 4.274, 18.814], [1.394, 3.183, 22.491], [5.03, 0.107, 17.147], [3.143, 4.474, 22.862], [6.638, 0.396, 19.226], [8.393, 8.434, 22.486], [3.114, 1.212, 17.309], [1.395, 9.689, 20.904], [9.983, 8.381, 19.028], [8.427, 4.282, 18.703], [8.417, 5.601, 17.092], [3.141, 5.847, 21.388], [3.142, 9.724, 22.863], [10.142, 0.6, 21.387], [10.142, 4.477, 22.863], [3.143, 2.033, 22.917], [6.643, 7.283, 22.916], [1.216, 9.484, 18.843], [1.394, 4.438, 20.907], [10.131, 7.018, 17.466], [10.11, 5.63, 19.239], [5.998, 7.314, 15.574], [4.379, 2.544, 18.128], [3.086, 6.591, 15.385], [8.391, 4.438, 20.908], [8.393, 3.183, 22.49], [6.739, 8.37, 19.032], [10.143, 2.035, 22.915], [3.142, 7.283, 22.913], [4.893, 1.712, 21.1], [10.143, 7.286, 22.914], [0.073, 7.551, 15.623], [1.34, 0.096, 17.19], [6.685, 5.639, 19.228], [8.391, 9.688, 20.903], [5.322, 5.251, 17.081], [10.125, 0.398, 19.19], [5.882, 2.275, 15.772], [3.144, 0.017, 19.137], [8.392, 6.963, 21.099], [3.14, 5.258, 19.052], [6.755, 3.104, 18.885], [6.685, 1.654, 17.469], [1.612, 7.778, 18.006], [10.078, 3.11, 18.885], [10.204, 1.634, 17.332], [6.642, 0.598, 21.39], [5.168, 2.146, 13.358], [0.984, 5.357, 17.023], [10.142, 9.726, 22.856], [1.394, 8.433, 22.487], [4.892, 9.685, 20.906], [1.394, 1.715, 21.1], [8.371, 9.55, 18.727], [1.229, 4.317, 18.703], [4.893, 4.436, 20.905], [6.643, 2.033, 22.916], [6.643, 9.724, 22.862], [4.893, 8.431, 22.489], [8.459, 2.951, 16.983], [8.392, 1.714, 21.099], [3.142, 0.598, 21.391], [4.783, 5.647, 15.204], [1.392, 6.963, 21.098], [5.03, 9.474, 18.81], [10.142, 5.849, 21.391], [4.893, 3.182, 22.489], [3.878, 3.86, 15.014], [4.807, 9.289, 14.251], [4.316, 1.403, 11.782], [1.427, 1.479, 13.999], [1.074, 10.366, 12.881], [3.05, 6.687, 17.463], [1.69, 2.622, 17.663], [6.824, 2.905, 12.69], [3.365, 1.311, 15.222], [4.612, 7.77, 17.919], [9.543, 9.556, 14.583], [1.176, 6.019, 15.109], [0.033, 1.528, 15.395], [4.155, 4.814, 11.722], [8.366, 0.427, 17.187], [8.806, 4.27, 15.537]]}, "structure_after_r2SCAN": {"cell_angstrom": [10.5, 10.5, 28.0], "elements": "O O Si O O O O O O Si Si Si Si O O Si O Si O O O Si Si O O Si O O Si O O O O Si O Si Si O O Si O O O O O O O O Si O O O Si O O O O Si Si Si Si O Si Si O O O O O Si O O Hf O O Hf O Hf Hf O O O Hf Hf O O Hf O Hf O Hf O O O Hf O Hf O O O O O Hf O O O O O O O O O O O O O O O O Hf O O Hf Hf O O O Hf O O Hf Hf O O O Hf O O Hf Hf O Hf Hf Hf O Ba Mg Mg O Mg O Mg O O Ba Mg O O O Mg", "tags": "1100100101001000111011101110101010011110011010010110010101100001001110102121212121212111222222121111122122221112111121111112112222112222122121221111111111111111", "positions_angstrom": [[0.108, 2.835, 12.535], [4.372, 8.603, 9.698], [0.344, 5.976, 6.01], [9.718, 9.804, 5.198], [3.118, 4.273, 9.233], [4.152, 6.838, 7.697], [7.251, 0.693, 5.083], [9.271, 4.789, 11.386], [0.529, 8.757, 7.317], [6.954, 0.16, 11.165], [0.458, 9.596, 8.689], [3.5, 6.407, 6.27], [5.475, 5.672, 11.979], [6.832, 5.11, 6.56], [0.654, 3.058, 7.741], [5.507, 4.121, 6.428], [6.902, 10.308, 9.562], [9.134, 8.58, 10.904], [8.06, 5.495, 8.984], [6.113, 8.684, 7.702], [2.986, 1.941, 8.184], [4.079, 2.953, 8.903], [8.164, 5.635, 10.567], [4.323, 5.068, 5.813], [0.007, 8.348, 11.788], [1.33, 9.333, 11.648], [5.913, 5.316, 13.462], [5.189, 3.599, 7.936], [1.425, 1.97, 8.597], [5.562, 2.706, 5.556], [6.703, 5.126, 11.087], [8.28, 10.356, 7.286], [7.483, 1.613, 11.475], [6.818, 10.139, 7.969], [4.544, 0.043, 5.166], [1.426, 2.912, 11.573], [4.511, 2.602, 14.628], [5.548, 10.301, 11.927], [9.576, 9.09, 9.432], [5.759, 1.071, 5.72], [3.595, 9.379, 7.317], [5.0, 7.239, 11.861], [4.723, 2.292, 10.158], [9.48, 6.137, 6.94], [1.643, 4.517, 11.39], [8.721, 3.647, 7.29], [3.735, 7.748, 5.308], [1.496, 9.504, 10.003], [0.486, 8.895, 5.683], [1.189, 2.225, 10.162], [8.327, 7.194, 10.891], [1.92, 6.02, 6.488], [4.563, 8.34, 8.121], [8.256, 3.658, 13.572], [1.916, 9.595, 5.238], [2.798, 6.66, 10.409], [0.292, 7.362, 5.113], [3.76, 7.839, 10.957], [2.931, 5.066, 10.598], [8.717, 0.44, 5.814], [3.476, 9.358, 5.688], [0.119, 4.393, 5.531], [10.071, 3.192, 6.525], [9.625, 4.12, 12.853], [9.642, 1.796, 5.813], [0.574, 0.648, 8.313], [2.842, 8.704, 11.996], [2.565, 2.149, 12.384], [10.286, 5.034, 14.018], [8.234, 5.179, 7.427], [8.177, 9.607, 11.724], [5.866, 0.78, 7.316], [6.602, 5.985, 21.15], [8.296, 8.335, 16.882], [4.853, 7.098, 20.859], [6.61, 7.141, 17.24], [6.601, 4.612, 22.622], [4.98, 4.417, 18.591], [1.355, 3.321, 22.25], [5.0, 0.249, 16.912], [3.104, 4.612, 22.621], [6.596, 0.539, 18.996], [8.354, 8.571, 22.246], [3.072, 1.372, 17.117], [1.356, 9.826, 20.663], [9.941, 8.537, 18.773], [8.384, 4.435, 18.477], [8.375, 5.751, 16.857], [3.102, 5.985, 21.148], [3.103, 9.862, 22.622], [10.103, 0.738, 21.146], [10.103, 4.614, 22.623], [3.104, 2.171, 22.677], [6.604, 7.421, 22.675], [1.176, 9.632, 18.601], [1.355, 4.576, 20.666], [10.093, 7.168, 17.218], [10.071, 5.786, 19.001], [5.966, 7.431, 15.344], [4.335, 2.68, 17.951], [3.061, 6.779, 15.147], [8.352, 4.576, 20.667], [8.354, 3.321, 22.25], [6.697, 8.515, 18.787], [10.103, 2.173, 22.674], [3.102, 7.42, 22.673], [4.853, 1.85, 20.86], [10.103, 7.424, 22.674], [0.042, 7.689, 15.388], [1.312, 0.24, 16.955], [6.646, 5.789, 18.994], [8.352, 9.826, 20.662], [5.277, 5.39, 16.867], [10.083, 0.546, 18.959], [5.808, 2.502, 15.618], [3.108, 0.159, 18.911], [8.353, 7.1, 20.858], [3.103, 5.422, 18.836], [6.713, 3.259, 18.671], [6.638, 1.808, 17.259], [1.578, 7.934, 17.773], [10.039, 3.276, 18.662], [10.153, 1.792, 17.134], [6.603, 0.735, 21.15], [5.15, 2.308, 13.202], [0.968, 5.509, 16.792], [10.102, 9.864, 22.616], [1.354, 8.571, 22.246], [4.853, 9.823, 20.665], [1.355, 1.852, 20.859], [8.326, 9.691, 18.482], [1.197, 4.478, 18.469], [4.854, 4.574, 20.664], [6.604, 2.171, 22.676], [6.604, 9.862, 22.621], [4.854, 8.569, 22.248], [8.412, 3.101, 16.783], [8.353, 1.852, 20.858], [3.103, 0.735, 21.15], [4.73, 5.775, 15.004], [1.353, 7.101, 20.858], [4.99, 9.618, 18.57], [10.102, 5.986, 21.15], [4.854, 3.32, 22.248], [3.772, 4.014, 14.836], [4.613, 9.367, 14.248], [4.31, 1.409, 11.722], [1.422, 1.542, 13.91], [1.095, 10.397, 12.816], [2.999, 6.834, 17.239], [1.655, 2.773, 17.468], [6.804, 3.018, 12.494], [3.333, 1.459, 15.052], [4.563, 7.931, 17.66], [9.424, 9.72, 14.41], [1.15, 6.161, 14.869], [-0.024, 1.692, 15.218], [4.189, 4.809, 11.583], [8.319, 0.572, 16.948], [8.738, 4.408, 15.323]]}, "run_times": ["melt and quench of 2 cells with the learned potential PET-MAD, 64 runs (160 atoms): 1,922 to 4,741 s each on 4 vCPUs (AMD EPYC, Intel Xeon).", "r²SCAN relaxation, 128 runs (160 atoms): 96 to 1,049 s each on 16 vCPUs (AMD EPYC, Intel Xeon).", "HSE06 single point, 4 runs (160 atoms): 416 to 700 s each on 16 vCPUs (AMD EPYC, Intel Xeon)."]}